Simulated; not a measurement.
{"formula": "KZnPdCl6", "space_group": "C2", "property": "magnetic ground state among collinear orders", "method": {"name": "r²SCAN+rVV10", "program": "dft", "known_error": "On insulators without a U in our tests, it told rightly whether a magnet has a net moment or is an antiferromagnet in 124 of 135, missed measured ordered moments by 0.4 μB on average, and gave an order to 9 of 22 that really have none. Its competing phases and elements may have used any of our builds. Put on one zero, their energies agreed within 0.13 meV per atom in nine of ten, but about one magnetic run in fifty ended in another state."}, "notes": ["The moments are spins alone, and a site's is that within a sphere whose radius is about 0.4 of its atom's shortest bond.", "A label such as Cl3 counts that element's sites, in the structure's order.", "Without a U, the gap in r²SCAN+rVV10 of a compound with moments on an open d shell can be several times too narrow."], "caution": "Some of these results are doubtful; see the notes after them.", "values": {"magnetic_order": "antiferromagnetic", "kind_of_order_is_decided_in_this_method": false, "net_moment_μB_per_formula_unit": 0.0, "site_moments_μB": {"Pd": [0.54, -0.54], "Cl3": [0.14, -0.14]}, "list_of_orders": [{"order": "the ground state's order (spins opposed in none of the Pd–Pd pairs at 6.20 Å and all at 6.85 Å)", "energy_meV_per_magnetic_atom": -0.4}, {"order": "spins opposed in half of the Pd–Pd pairs at 6.20 Å and none at 6.85 Å", "energy_meV_per_magnetic_atom": -0.4}, {"order": "spins opposed in all of the Pd–Pd pairs at 6.20 Å and all at 6.85 Å", "energy_meV_per_magnetic_atom": -0.1}, {"order": "spins opposed in half of the Pd–Pd pairs at 6.20 Å and all at 6.85 Å", "energy_meV_per_magnetic_atom": 0.0}, {"order": "parallel spins", "energy_meV_per_magnetic_atom": 0}]}, "structure": {"cell": {"a": 6.436, "b": 10.61, "c": 6.854, "beta": 92.44}, "sites": [["K", "2a", 0, 0, 0], ["Zn", "2b", 0, 0.3265, 0.5], ["Pd", "2b", 0, 0.6705, 0.5], ["Cl", "4c", 0.1342, 0.5087, 0.6975], ["Cl", "4c", 0.1775, 0.8218, 0.6931], ["Cl", "4c", 0.1831, 0.1894, 0.716]], "relaxed_in": "r²SCAN+rVV10", "starting_structure": "a calculated one from the Alexandria database"}, "ground_state": {"method": "r²SCAN+rVV10", "program": "dft", "energy_above_hull_meV_per_atom": 63}, "notes_on_the_results": {"notes": ["By their coarse meshes of k-points, the list's energies can be several meV off.", "The lowest orders that were compared lie within 1 meV per magnetic atom of each other, so in this method the crystal would order only below about 10 K, if at all, unless other pairs of spins couple more strongly.", "The magnetic order is undecided, since the lowest states are too close to rank with confidence. One of them has a net moment of 1.0 μB per formula unit, and the values are for another. Spins are parallel out to 6.44 Å, and opposed in all of the Pd–Pd pairs at 6.85 Å and in all at 9.14 Å. The spins form alternating (001) layers, 6.8 Å apart. With its spins parallel, the net moment is 1.00 μB per formula unit, which counts the spin outside the spheres too.", "This is the lowest state found from seven collinear starts. The list's distances and energies, per Pd, are from rougher runs with fewer k-points, on the structure relaxed from parallel spins. With the full k-points, and relaxed only where that promised a gain, this state lies 0.4 meV per Pd below parallel spins. Relaxing this order promised next to no gain, so its structure is the one to which the parallel start relaxed. The gap depends on the order: in r²SCAN+rVV10 and on the same k-points, another state, with a net moment of 1.0 μB per formula unit, has a gap that is 0.06 eV narrower. The list leaves out further states, from +0.3 up."]}}